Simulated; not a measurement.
{"formula": "Mg5Au2Ge", "space_group": "Pbam", "property": "plasma frequency and Fermi velocity", "method": {"name": "r²SCAN", "program": "The DFT code and BoltzTraP2 26.3.1", "known_error": "In our tests on 28 metals, its plasma frequencies missed the measured ones by 13% in the median and were mostly too high, most of all in the magnets Fe and FeSn, at 1.7 and 2.6 times the measured."}, "notes": ["BoltzTraP2 interpolated the bands from 2079 irreducible k-points. The sums over the Fermi surface are at 300 K, without spin–orbit coupling. The plasma frequency is Drude's, unscreened. All electrons are taken to have one mean free path λ, which isn't calculated. Correlations that make electrons heavier are left out."], "structure": {"cell": {"a": 6.344, "b": 11.209, "c": 4.345}, "sites": [["Mg", "2a", 0, 0, 0], ["Mg", "4g", 0.1484, 0.2744, 0], ["Mg", "4h", 0.1684, 0.6001, 0.5], ["Au", "4h", 0.0807, 0.8432, 0.5], ["Ge", "2c", 0, 0.5, 0]], "relaxed_in": "r²SCAN", "starting_structure": "a calculated one from the Alexandria database"}, "values": {"plasma_frequency_eV": 4.92, "rms_fermi_velocity_1e5_m_per_s": 7.99, "resistivity_times_mean_free_path_1e-16_ohm_m2": 17.0, "lowest_plasma_frequency_eV": 4.3, "highest_plasma_frequency_eV": 5.27, "resistivity_times_mean_free_path_along_best_axis_1e-16_ohm_m2": 15.0, "resistivity_times_mean_free_path_along_worst_axis_1e-16_ohm_m2": 21.9}, "ground_state": {"method": "r²SCAN", "program": "dft", "energy_above_hull_meV_per_atom": 77, "magnetic_order": "none"}, "notes_on_the_results": {"notes": ["The plasma frequency is 5.27 eV along c, 5.14 along a and 4.30 along b, with a root mean square of 4.92. On their own k-mesh, these sums have 0.28 states per eV and atom at the Fermi level.", "The resistivity times λ is 15.0 × 10⁻¹⁶ Ω m² along a, 15.7 along c and 21.9 along b, with a harmonic mean of 17.0."]}, "run_times": {"this_property": ["r²SCAN single point with band energies, 10 runs (16 atoms, 144 k-points): from 15 s (bands at 320 k-points) to 52 s (bands at 1,040 k-points) on 16 vCPUs, summing to 5.8 min.", "BoltzTraP2, band interpolation and Boltzmann transport, 5 runs (16 atoms, 8 bands): from 5 s (54 irreducible k-points) to 31 s (2,079 irreducible k-points) on 4 vCPUs (AMD EPYC), summing to 60 s.", "Together these used 97 vCPU-minutes."]}}